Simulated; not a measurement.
{"formula": "MgGeO3", "space_group": "C2/c", "property": "Seebeck coefficient against doping and temperature", "of": {"carriers": "electrons"}, "method": {"name": "Boltzmann equation at a constant relaxation time, on HSE06's bands with spin–orbit coupling, as our own script fitted them to its levels and r²SCAN's", "program": "The DFT code and BoltzTraP2 26.3.1", "known_error": "In our only tests with gaps over 1 eV in r²SCAN, on three oxides and TiCoSb, whose gaps reach 2.2 eV, it fell short of all 14 measured coefficients, typically by a third."}, "notes": ["BoltzTraP2 interpolated the bands from 305 k-points that symmetry leaves distinct, and misses further points near the edges by about 2 meV.", "Each mass is that of one parabolic band with as many electrons and the same conductivity or Seebeck coefficient.", "The values without an axis are for grains of all orientations side by side. In so low a symmetry the axes are the conductivity's principal ones, which are found anew at each doping and temperature.", "While one sign of carrier conducts, the coefficient depends on how the relaxation time changes with energy, and not on its length. The second set of values has scattering in proportion to the density of states, which in doped crystals missed measurements by more, nearly always falling short, and sometimes had the wrong sign.", "The highest power factor is sought among the dopings of 10¹⁷ to 10²¹ per cm³ that give the coefficient the carriers' own sign, and leave the Fermi level within 0.5 eV of the gap.", "Doping only moves the Fermi level in the static crystal's bands, which is crude at 10²¹ per cm³. Phonon drag and polarons are left out, and whether the crystal can be so doped or so heated isn't calculated.", "The remaining notes are on the crystal's structure and ground state.", "The gap in r²SCAN is typically 20 to 30% too narrow, by our tests."], "caution": "Some of these results are doubtful; see the notes after them.", "structure": {"cell": {"a": 9.603, "b": 8.932, "c": 5.162, "beta": 100.84}, "sites": [["Mg", "4e", 0, 0.0925, 0.25], ["Mg", "4e", 0, 0.7304, 0.25], ["Ge", "8f", 0.1997, 0.4052, 0.29], ["O", "8f", 0.116, 0.0904, 0.6309], ["O", "8f", 0.1172, 0.2566, 0.1182], ["O", "8f", 0.1389, 0.4302, 0.5982]], "relaxed_in": "r²SCAN", "starting_structure": "a measured one from the Crystallography Open Database"}, "values": {"net_doping_per_cm3": [1e+18, 1e+19, 1e+20, 1e+21], "seebeck_coefficient_microvolt_per_K": {"300 K": [-368, -181, -53, null], "600 K": [-459, -265, -101, null], "900 K": [-513, -317, -139, null]}, "seebeck_coefficient_with_scattering_by_density_of_states_microvolt_per_K": {"300 K": [-319, -140, -32, null], "600 K": [-409, -218, -66, null], "900 K": [-461, -266, -96, null]}, "seebeck_coefficient_by_axis_microvolt_per_K": {"best conducting": {"300 K": [-369, -182, -54, null], "600 K": [-459, -265, -101, null], "900 K": [-514, -318, -140, null]}, "second": {"300 K": [-368, -181, -53, null], "600 K": [-458, -264, -100, null], "900 K": [-512, -316, -139, null]}, "third": {"300 K": [-368, -181, -53, null], "600 K": [-458, -264, -100, null], "900 K": [-512, -316, -139, null]}}, "conductivity_over_relaxation_time_1e18_per_ohm_m_s": {"300 K": [0.073, 0.72, 6.8, null], "600 K": [0.071, 0.7, 6.7, null], "900 K": [0.068, 0.68, 6.5, null]}, "conductivity_over_relaxation_time_by_axis_1e18_per_ohm_m_s": {"best conducting": {"300 K": [0.077, 0.76, 7.2, null], "600 K": [0.074, 0.74, 7.1, null], "900 K": [0.072, 0.72, 6.9, null]}, "second": {"300 K": [0.073, 0.72, 6.7, null], "600 K": [0.071, 0.7, 6.6, null], "900 K": [0.068, 0.68, 6.5, null]}, "third": {"300 K": [0.07, 0.69, 6.4, null], "600 K": [0.067, 0.67, 6.3, null], "900 K": [0.065, 0.65, 6.2, null]}}, "fermi_level_above_the_conduction_band_bottom_eV": {"300 K": [-0.04, 0.03, 0.2, null], "600 K": [-0.15, -0.02, 0.19, null], "900 K": [-0.27, -0.08, 0.16, null]}, "conductivity_mass_in_electron_masses": {"300 K": [0.39, 0.39, 0.42, null], "600 K": [0.4, 0.4, 0.42, null], "900 K": [0.41, 0.41, 0.43, null]}, "seebeck_mass_in_electron_masses": {"300 K": [0.38, 0.38, 0.39, null], "600 K": [0.38, 0.38, 0.39, null], "900 K": [0.39, 0.39, 0.39, null]}, "highest_power_factor_over_relaxation_time_1e10_W_per_m_K2_s": {"300 K": 2.5, "600 K": 7.0, "900 K": 13}, "doping_at_that_power_factor_per_cm3": {"300 K": 2e+19, "600 K": 6e+19, "900 K": 1e+20}, "seebeck_coefficient_at_that_power_factor_microvolt_per_K": {"300 K": -131, "600 K": -135, "900 K": -134}, "gap_of_these_bands_eV": 4.59}, "ground_state": {"method": "r²SCAN", "program": "dft", "energy_above_hull_meV_per_atom": 0, "magnetic_order": "none"}, "notes_on_the_results": {"notes": ["The bands are r²SCAN's, corrected by a fit to HSE06's own levels at 41 k-points. Near the edges the fit misses a point that is left out of it by about 3 meV, on average.", "The bands have a gap of 4.59 eV, against a gap of 3.45 eV in r²SCAN with spin–orbit coupling.", "Within 0.3 eV of their bottom, the conduction bands have minima at Γ (one valley).", "A null Seebeck coefficient at one doping is where the Fermi level would lie over 0.5 eV beyond the gap, which wasn't calculated."]}, "run_times": {"this_property": ["r²SCAN+SOC single point with band energies, 6 runs (20 atoms, 48 k-points): from 22 s (bands at 11 k-points) to 3.3 min (bands at 87 k-points) on 16 vCPUs (AMD EPYC), summing to 11 min.", "Gaussian-process model of a hybrid's correction to the bands, 3 runs: 1 to 2 s each on 4 vCPUs (Intel Xeon), summing to 4 s.", "HSE06+SOC single point with band energies, 3 runs (20 atoms, 24 k-points, light settings): from 7.4 min (bands at 12 k-points) to 17 min (bands at 9 k-points) on 16 vCPUs (AMD EPYC), summing to 39 min.", "BoltzTraP2, band interpolation and Boltzmann transport (20 atoms, 9 bands, 305 irreducible k-points): 5 s on 4 vCPUs (Intel Xeon).", "BoltzTraP2, band interpolation and search for valleys (20 atoms, 9 bands, 305 irreducible k-points): 3 s on 4 vCPUs (Intel Xeon).", "Together these used 13 vCPU-hours."]}}